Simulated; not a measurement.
{"formula": "K6Na3GaSb4", "space_group": "P6_3/mmc", "property": "point defect", "of": {"defect": "Na vacancy"}, "method": {"name": "HSE06 supercell at one k-point, with the atoms held where r²SCAN+rVV10 left them after a search in PBEsol, and corrected for its size", "program": "VASP 6.6.1, with our DFT code for the band gap and the permittivities, our DFT code for the step to the valence-band top, and pydefect 0.10.1 for the correction", "known_error": "This sort of defect wasn't checked systematically, but donors' levels deeper than 0.1 eV were 0.3 eV from measured ones on average, and anion vacancies' 0.5 eV; it binds localised holes less deeply than our study in r²SCAN, by up to 2 eV in the widest gaps. Any check of this hybrid's levels against measurement, here or in the notes, used r²SCAN's step from the supercell's highest filled level to the valence-band top. None was repeated with the hybrid's own step, which is used here. That step is calculated in our DFT code, and is taken to be the same in VASP."}, "notes": ["Charges from +1 to −1 were calculated, in a supercell of 56 atoms whose images lie 10.1 Å apart. There, at one mean-value k-point, away from Γ, VASP relaxed eight defect structures with PBEsol, and then, with r²SCAN+rVV10, the best at each charge that the defect held. A relaxation stops, often at its first step in the second functional, once it is predicted to gain under 4 meV more in the first or 8 meV in the second, and that gain is counted. One that runs out of steps may have up to 50 meV left. The size correction (after Kumagai and Oba) uses a static permittivity of 9.8 to 12.2 by axis.", "The remaining notes are on the crystal's structure and ground state.", "Without spin–orbit coupling, a narrow gap in r²SCAN+rVV10 of a compound of Sb, Te, Hg or Tl can be too wide as well as too narrow."], "caution": "Some of these results are doubtful; see the notes after them.", "structure": {"cell": {"a": 10.103, "c": 10.422}, "sites": [["K", "12k", 0.208, 0.416, 0.5384], ["Na", "6h", 0.1153, 0.2306, 0.25], ["Ga", "2c", "1/3", "2/3", 0.25], ["Sb", "2a", 0, 0, 0], ["Sb", "6h", 0.482, 0.964, 0.25]], "relaxed_in": "r²SCAN+rVV10", "starting_structure": "a calculated one from the Materials Project"}, "values": {"host_band_gap_eV": 1.38, "stable_charges": [0, -1], "further_charges_may_be_stable": true, "transition_levels": [{"charges": "0/-1", "above_valence_band_eV": null, "below_conduction_band_eV": null}]}, "ground_state": {"method": "r²SCAN+rVV10", "program": "our DFT code", "energy_above_hull_meV_per_atom": 0, "magnetic_order": "none"}, "notes_on_the_results": {"notes": ["VASP then ran HSE06 on three of the defect's structures and on the perfect cell, with the atoms held. Those are the states that were stable in r²SCAN or might become so, and the hybrid hasn't tested any other charge. The valence-band top is the perfect cell's highest level, moved by HSE06's own step from its k-point to the true top, and the gap of 1.4 eV is HSE06's by our DFT code. These values leave out spin–orbit coupling, which narrows the ground state's gap by 0.07 eV. The step from the perfect cell's highest filled level to the valence-band top is 0.22 eV, by two HSE06 runs in our DFT code on r²SCAN+rVV10's structures: the perfect supercell at its one k-point, and the crystal's own cell on a k-mesh. Having only one k-point shifts that level, usually downwards through the exact exchange, and counting the step from it cancels that error.", "As the Fermi level rises through the gap, the defect's charge goes from 0 to −1. (0/−1) isn't settled: at a charge of 0, the study in r²SCAN, with self-interaction taken out, traps its hole, and the hybrid binds it less than that study does, and by under 0.6 eV if at all, on a structure from that study. It isn't known whether the defect can turn positive.", "Counting from the valence-band top, the study from r²SCAN+rVV10's energies, in the same gap, has (0/−1) at 0.47 eV. That study's energy at a charge of 0 isn't plain r²SCAN's, whose self-interaction tends to spread a carrier. The trapped hole's energy is taken from its orbital, as calculated in the same structure without that carrier.", "At a charge of −1, its 4 nearest Sb (at first 3.30 to 3.38 Å away) move about 0.15 Å outwards, its 6 nearest K (at first 3.42 to 3.85 Å away) move by 0.1 to 0.5 Å inwards, its 2 nearest Na (at first 3.49 Å away) move about 0.2 Å inwards, and its nearest Ga (at first 3.82 Å away) moves about 0.15 Å outwards.", "With self-interaction taken out, the study in r²SCAN traps a hole 0.47 eV from the valence-band top, at a charge of 0. Methods can differ by half an eV or more on such a carrier, even on one structure.", "These further numbers aren't settled. A state at a charge of 0 isn't counted, since a carrier is bound less than in r²SCAN with its self-interaction taken out. If it is counted, then by HSE06's own states, at 0 and −1, (0/−1) lies 0.15 eV above the valence-band top.", "No starting structure put a second hole into the first one's distortion, so a state with two may lie lower than any here, which would deepen its level or add one."]}, "run_times": {"this_property": ["Our DFT code, r²SCAN single point (28 atoms, 3×3×3 k-mesh): 24 s on 4 vCPUs (AMD EPYC).", "Our DFT code, r²SCAN single point (28 atoms, 4×4×4 k-mesh): 7 s on 16 vCPUs (AMD EPYC).", "Our DFT code, r²SCAN single point with band energies, 3 runs (28 atoms, 3×3×3 k-mesh): from 12 s (bands at 6 k-points) to 18 s (bands at 18 k-points) on 16 vCPUs (AMD EPYC), summing to 45 s.", "Our DFT code, r²SCAN single point with band energies (28 atoms, 3×3×3 k-mesh, bands at 4 k-points): 36 s on 4 vCPUs (AMD EPYC).", "Our DFT code, HSE06 single point with band energies (28 atoms, 2×2×2 k-mesh, bands at 1 k-point): 2.2 min on 32 vCPUs (AMD EPYC).", "Our DFT code, r²SCAN DFPT Γ-point phonons, permittivity and Born charges with their ground state (28 atoms, 3×3×3 k-mesh, 4×4×4 k-mesh for the density and further k-points of its own for the field's response): 5.2 min on 16 vCPUs (AMD EPYC).", "pydefect, finite-size charge corrections, 16 runs: 2 to 5 s each on 4 vCPUs (AMD EPYC), summing to 46 s.", "Our DFT code, HSE06 single point of the perfect supercell for the step to the valence-band top (56 atoms, 1 k-point): 12 s on 16 vCPUs (Intel Xeon).", "Our DFT code, HSE06 single point with band edges for the step to the valence-band top (28 atoms, 27 k-points): 21 s on 16 vCPUs (Intel Xeon).", "Its runs, timed or not, include those on the perfect crystal, and the semilocal search for the defect's structures."]}}